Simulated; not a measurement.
{"formula": "CuPO3", "space_group": "R-3", "property": "band gap under pressure", "method": {"name": "r²SCAN, from cells of slightly less and more volume with the shape and atoms relaxed, at 0 K", "program": "dft", "known_error": "In our tests of r²SCAN on nine mostly stiff crystals without moments, the gap's dE/d ln V was on average 1.0 eV from the measured one and its dE/dP 7 meV per GPa, though a soft crystal's error per GPa can be many times that."}, "notes": ["The remaining notes are on the crystal's structure and ground state.", "r²SCAN binds monovalent Cu in oxides too weakly against divalent Cu and the metal, by about 0.1 eV for each Cu atom in our test against measurement. So it makes Cu₂O unstable against CuO and Cu, though the real one is stable.", "r²SCAN puts Cu's and Ag's filled d levels too high, so such a compound's gap is typically 0.8 to 1.5 eV too narrow, and can close."], "caution": "Some of these results are doubtful; see the notes after them.", "values": {"gap_slope_with_pressure_meV_per_GPa": null, "gap_slope_with_log_volume_eV": null, "least_direct_gap_slope_with_log_volume_eV": 2.39, "hydrostatic_bulk_modulus_GPa": 17.0}, "structure": {"cell": {"a": 16.677, "c": 5.736}, "sites": [["Cu", "18f", 0.0237, 0.4109, 0.0196], ["P", "18f", 0.0514, 0.8511, 0.9883], ["O", "18f", 0.0404, 0.8002, 0.7665], ["O", "18f", 0.0422, 0.1541, 0.9279], ["O", "18f", 0.0718, 0.5746, 0.8629]], "relaxed_in": "r²SCAN", "starting_structure": "a calculated one from the Alexandria database"}, "ground_state": {"method": "r²SCAN", "program": "dft", "energy_above_hull_meV_per_atom": 73, "band_gap_eV": 2.24, "magnetic_order": "none"}, "notes_on_the_results": {"notes": ["With 2% less and more volume (steps of 0.02 in ln V), and the shape and atoms relaxed, the pressure changes by +0.33 and −0.35 GPa, which is a bulk modulus of 17.0 GPa. Each 1% of volume changes a by −0.09% and c by 1.18%.", "The r²SCAN gap changes by −28 meV when squeezed and by +19 meV when stretched. Those make no single slope, as the top of the valence bands moves to another k-point when squeezed. The squeezed side alone gives a dE/d ln V of 1.39 eV and the stretched side 0.95, and neither counts as a result.", "The least direct gap changes by −48 meV when squeezed and by +48 meV when stretched, so its dE/d ln V is 2.39 eV and its dE/dP is −140.8 meV per GPa.", "Its elastic constants didn't settle whether the structure is mechanically stable, and these results are for it with its symmetry kept."]}, "run_times": {"this_property": ["r²SCAN relaxation in a fixed cell, 7 runs (30 atoms, 112 k-points): from 18 s (2 steps) to 54 s (7 steps) on 16 vCPUs (AMD EPYC), summing to 4.1 min.", "r²SCAN single point with band energies, 3 runs (30 atoms, 28 k-points, bands at 33 k-points): 13 to 15 s each on 16 vCPUs (AMD EPYC), summing to 41 s.", "Together these used 77 vCPU-minutes."]}}